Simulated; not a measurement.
{"step": "Mo(OH)Cl4* + H* → MoCl4* + H2O*", "face": "tetragonal MoSi₂(110)", "about": "Part of a network of reactions for the thermal atomic layer deposition of MoSi2 on itself. The slab was cut from the crystal at rev-vdW-DF2's lattice (a = 3.215, c = 7.867 Å), and is 6.8 Å thick, with its lowest 50% of atoms held and Mo and Si outermost. In rev-vdW-DF2 its surface energy is 8% above that of the lowest face that was tried, (112), at chemical potentials midway between those of the film's equilibria with its two neighbouring solids. In rev-vdW-DF2's tests of this slab with Cl, CO and an adatom, a finer k-mesh than the energies' moved an energy of adsorption by up to 0.005 eV (0.2%), a wider cell (where the site was the same) by 0.007 eV (0.3%), and more held layers by 0.04 eV (2.1%), where the percentages are of those energies' mean size. The film is taken to be this form of the crystal, though it may grow in another, or be amorphous.", "method": "Plane-wave PAW DFT in our DFT code. rev-vdW-DF2 made the structures and vibrations, from starts that learned potentials proposed, and r²SCAN+rVV10, optB88-vdW and RPBE are single points on those structures. optB88-vdW is close kin to rev-vdW-DF2, so their agreement shows little, and RPBE has no dispersion, so it binds large fragments too weakly. A star marks what is adsorbed. Each fragment is alone in its cell on a clean face, where a film that grows is crowded and rough. Energies are electronic, with no zero-point energy unless they say so. The slab is Mo28Si56, with its lowest 42 atoms held, in a cell of 1.25 nm² by 25 Å, with a dipole correction. Its k-mesh is 2×2 shifted for structures and 3×3 for energies, which are extrapolated from a Gaussian smearing of 0.2 eV. Each energy had a search for lower electronic states. rev-vdW-DF2's also tested for a magnet, and the other methods have spin only where it found one. Wavenumbers are with the slab held still, so by the reduced mass the stretch of a bond to one of its atoms is too low, by up to about half where that atom is much the lighter. Reactants and products are each at their lowest found, and apart, from runs that aren't among those timed here. For a metal complex that any cycle doses, a whole silane, H2, O2, O3 and N2O, that is only among the forms in which it lands from the gas. Atoms count as bonded within 1.22 times the sum of their covalent radii plus 0.1 Å, and hollows of different stacking aren't told apart.", "search": "The learned potential PET-MAD began 36 scans and 80 guesses with the bonds half made, and refined the lowest. Another learned potential climbed from 32 copies of the lowest tops. DFT tried 1 of the lowest paths, and a lower one may exist. Moves between sites and conformers are taken to be faster than the step. One calculator jumped between all these structures, which is the likely cause of any warning on its trajectory's energy.", "known_errors": ["Against 15 barriers of small molecules on Ru, Rh, Ir and NiAl, derived from measurements (three are those of functionals that match molecular beams, one of them RPBE), the mean absolute error was 0.41 eV (46% of the mean size) in rev-vdW-DF2, 0.50 (55%) in r²SCAN+rVV10, 0.35 (39%) in optB88-vdW and 0.16 (18%) in RPBE. On average rev-vdW-DF2 put the 7 from the gas 0.56 eV (77%) too low, the 5 splittings on the surface 0.29 eV (31%) too low and the 3 recombinations 0.28 eV (22%) too high. In rev-vdW-DF2, 29 differences between them of over 0.2 eV (0.87 on average) were 58% off, and 86% had the right sign. So rev-vdW-DF2 missed our pass mark (0.2 eV and 25%, with differences under 50% off and 85% right in sign). RPBE met it. Trends between faces are barely tested. No measured case had a halogen, a precursor or a large ligand, or was on Mo or a silicide.", "In all 26 whole reactions that were checked against tabulated enthalpies (of metal halides, carbonyls and RuO₄), all four methods put the way from the gaseous precursor to the film too far uphill, by a mean 1.6 to 1.9 eV a molecule (47% to 57% of the mean size). Their spread doesn't show this error, and how it's shared among the steps is unknown.", "A random 162 steps were searched again on PET-MAD alone, about three times as hard and from another seed. In rev-vdW-DF2 its top was over 0.1 eV lower (about 14% of a typical barrier) in 24, and that much higher in 11. Only 10 of the lower ones were converged saddles that lead to the products, and those were at most 0.5 eV lower.", "As a test of the program alone, VASP made r²SCAN+rVV10 single points on the same structures for 1099 steps of smaller fragments without spin. Its barriers differed from our DFT code's by a mean 0.004 eV (0.6% of their mean size), and by at most 0.03."], "outcome": "The top is a saddle that was converged on DFT's forces, with a negative curvature along its mode. DFT relaxations from its two sides gave the structures before and after it. Those could stop at 0.05 eV/Å, so either may be a shelf and no true minimum. It's the highest point of a path of several stages, not all of which DFT followed.", "top_above_the_reactants_eV": {"rev-vdW-DF2": 1.13, "r²SCAN+rVV10": 1.26, "optB88-vdW": 1.21, "RPBE": 1.08, "range": "0.18 eV, 15% of their mean size (0.13 eV without RPBE)"}, "reaction_energy_eV": {"rev-vdW-DF2": 0.02, "r²SCAN+rVV10": -0.1, "optB88-vdW": 0.07, "RPBE": -0.09, "range": "0.17 eV, of values near zero (0.17 eV without RPBE)", "signs": "differ"}, "rates": {"about": "By transition-state theory, at kT/h over the highest in free energy of the top and the two sides, with no tunnelling, diffusion or count of equivalent paths. Where two fragments meet, a constant is per site, and is to be multiplied by both coverages. The adsorbate's atoms vibrate harmonically on a rigid slab, with imaginary modes and those under 50 cm⁻¹ raised to that, which understates the entropy of what is loosely bound.", "°C": [200, 300, 400], "forward": {"rev-vdW-DF2_zero_point_change_to_the_top_eV": -0.06, "rev-vdW-DF2_prefactor_over_the_top_at_300_°C_per_s": "4.0e+12", "log10_rate_constant_per_s": {"rev-vdW-DF2": [1.1, 3.2, 4.6], "r²SCAN+rVV10": [-0.2, 2.0, 3.6], "optB88-vdW": [0.3, 2.5, 4.0], "RPBE": [1.7, 3.6, 5.0], "range": [1.9, 1.6, 1.4], "range_without_RPBE": [1.3, 1.2, 1.0]}}, "backward": {"rev-vdW-DF2_zero_point_change_to_the_top_eV": -0.21, "rev-vdW-DF2_prefactor_over_the_top_at_300_°C_per_s": "7.7e+11", "log10_rate_constant_per_s": {"rev-vdW-DF2": [2.2, 3.9, 5.1], "r²SCAN+rVV10": [-0.4, 1.8, 3.3], "optB88-vdW": [2.0, 3.8, 5.0], "RPBE": [1.6, 3.4, 4.7], "range": [2.6, 2.1, 1.8], "range_without_RPBE": [2.6, 2.1, 1.8]}}}, "in_rev-vdW-DF2": {"apart": {"Mo(OH)Cl4*": "Mo to 2 Mo and 2 Si; Cl to 1 Mo and 1 Si (×2); Cl to 1 Mo; O to 1 Mo", "H*": "H to 1 Mo", "MoCl4*": "Mo to 2 Mo and 2 Si; Cl to 1 Mo (×4)", "H2O*": "O to 1 Mo"}, "along_the_path": {"before": {"eV_against_the_top_on_the_structures_mesh": -0.55, "parting_Mo1–O6_Å": 1.93, "forming_O6–H8_Å": 2.78, "bonded": "Mo to 2 Mo and 2 Si; Cl to 1 Mo (×3); H to 1 Mo"}, "top": {"eV_against_the_top_on_the_structures_mesh": 0.0, "parting_Mo1–O6_Å": 2.02, "forming_O6–H8_Å": 1.4, "bonded": "Mo to 2 Mo and 2 Si; Cl to 1 Mo (×2); Cl to 1 Mo and 1 Si; H to 1 Mo"}, "after": {"eV_against_the_top_on_the_structures_mesh": -0.71, "parting_Mo1–O6_Å": 2.24, "forming_O6–H8_Å": 0.98, "bonded": "Mo to 2 Mo and 2 Si; Cl to 1 Mo (×3)"}}, "at_the_top": {"bonds_to_the_slab_Å": {"Mo1–Si(s)": [2.53, 2.6], "Mo1–Mo(s)": [3.12, 3.13], "Cl2–Mo(s)": [2.45], "Cl3–Mo(s)": [2.69], "Cl3–Si(s)": [2.71], "Cl5–Mo(s)": [2.46], "H8–Mo(s)": [1.97]}, "own_bonds_Å": {"Mo1–Cl2": 2.44, "Mo1–Cl3": 2.55, "Mo1–Cl4": 2.41, "Mo1–Cl5": 2.44, "Mo1–O6": 2.02, "O6–H7": 0.98}, "bader_charge_e": -1.15, "bader_charges_e": {"Mo1": 1.36, "Cl2": -0.52, "Cl3": -0.54, "Cl4": -0.54, "Cl5": -0.52, "O6": -1.04, "H7": 0.57, "H8": 0.08}, "work_function_eV": {"clean": 4.45, "with_it": 5.51}, "d_band_centre_of_the_bonded_atoms_when_clean_eV": -0.11, "moment_of_the_cell_μB": 0.35, "largest_move_of_a_slab_atom_Å": 0.11, "wavenumbers_cm-1": "1227i 58 62 77 99 116 140 154 163 168 195 218 237 243 276 281 296 323 353 475 539 722 908 3485", "structure_Å": "Mo1 0.00 0.00 2.16; Cl2 0.39 2.40 2.44; Cl3 -2.50 0.47 2.32; Cl4 -0.13 0.01 4.57; Cl5 -0.43 -2.38 2.44; O6 1.96 -0.30 2.58; H7 2.11 -0.47 3.53; H8 2.90 -0.58 1.59; Si(s) 1.42 -0.26 0.00; Si(s) -1.21 0.24 -0.05; Mo(s) -0.33 -2.22 0.00; Mo(s) 0.51 2.20 0.00; Mo(s) -3.72 0.71 -0.06; Mo(s) 3.94 -0.75 -0.08"}}, "run_times": ["a search for a fragment's poses with the learned potential PET-MAD (91 atoms): 695 s on 16 vCPUs (AMD EPYC).", "a search for a step's saddles with the learned potential PET-MAD (92 atoms): 3,571 s on 16 vCPUs (AMD EPYC).", "rev-vdW-DF2 search for a saddle and its ends in our DFT code, with the learned potential PET-MAD choosing the steps (92 atoms): 958 s on 16 vCPUs (Intel Xeon).", "rev-vdW-DF2 relaxation of a slab in our DFT code (84 atoms): 23 s on 16 vCPUs (AMD EPYC).", "rev-vdW-DF2 single point on a slab in our DFT code, with a search for lower electronic states, 3 runs (84 to 92 atoms): 23 to 486 s each on 16 vCPUs (AMD EPYC).", "r²SCAN+rVV10 single point on a slab in our DFT code, with a search for lower electronic states, 2 runs (84 to 92 atoms): 89 to 766 s each on 16 vCPUs (AMD EPYC, Intel Xeon).", "optB88-vdW single point on a slab in our DFT code, with a search for lower electronic states, 2 runs (84 to 92 atoms): 34 to 169 s each on 16 vCPUs (AMD EPYC).", "RPBE single point on a slab in our DFT code, with a search for lower electronic states, 2 runs (84 to 92 atoms): 37 to 314 s each on 16 vCPUs (AMD EPYC, Intel Xeon).", "searches for saddles and their ends with a learned potential, and not DFT (92 atoms): 12 s on one shared H100.", "rev-vdW-DF2 force constants of an adsorbate by finite differences in our DFT code, 2 runs (92 atoms): 677 to 828 s each on 16 vCPUs (AMD EPYC)."]}